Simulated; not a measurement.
{"formula": "CsRbAuAs", "space_group": "P2_1/m", "property": "band gap", "method": {"name": "HSE06, without phonons or spin–orbit coupling, but for the values that name the coupling", "program": "dft", "known_error": "In our tests on 150 semiconductors to which it gave 1 to 4 eV, HSE06 missed the measured gap by 0.3 eV on average, and was up to about 1 eV too narrow in ionic ones."}, "notes": ["The change that spin–orbit coupling makes to the gap is from HSE06 made self-consistent with it.", "In our tests on 16 gaps under 4 eV, HSE06 with the coupling was 0.2 eV narrower than measured on average, and it can be 1 eV narrower in an ionic crystal.", "Coordinates of k are in the reciprocal axes of the conventional cell."], "structure": {"cell": {"a": 6.37, "b": 6.495, "c": 6.879, "beta": 108.59}, "sites": [["Cs", "2e", 0.4573, 0.25, 0.833], ["Rb", "2e", 0.8103, 0.25, 0.5076], ["Au", "2a", 0, 0, 0], ["As", "2e", 0.2205, 0.25, 0.2619]], "relaxed_in": "r²SCAN+rVV10", "starting_structure": "a calculated one from the Open Quantum Materials Database"}, "values": {"band_gap_eV": 1.39, "gap_type": "indirect", "valence_top_at": "Γ", "conduction_bottom_at": "zone-boundary point k = (0, 0, 0.5)", "least_direct_gap_eV": 1.49, "least_direct_gap_at": "Γ", "band_gap_with_spin_orbit_eV": 1.32, "least_direct_gap_with_spin_orbit_eV": 1.42}, "ground_state": {"method": "r²SCAN+rVV10", "program": "dft", "energy_above_hull_meV_per_atom": 1, "band_gap_eV": 1.01, "band_gap_with_spin_orbit_eV": 0.94, "magnetic_order": "none"}, "run_times": {"this_property": ["HSE06 single point with band energies, 2 runs (8 atoms): 14 s (20 k-points, bands at 1 k-point) and 15 s (60 k-points, bands at 3 k-points) on 16 vCPUs (Intel Xeon).", "HSE06+SOC single point with band energies (8 atoms, 20 k-points, bands at 1 k-point): 49 s on 16 vCPUs (Intel Xeon).", "Together these used 21 vCPU-minutes."]}}